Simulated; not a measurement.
{"material": "Fm-3m VN(100) on P6/mmm MgB₂(10-11)", "family": "joints between two conductors", "design": {"substrate": "MgB2", "film": "VN", "fit": 1}, "method": "One abrupt interface between two stoichiometric slabs in vacuum, at 0 K, with the film strained to the substrate. Indices are on the axes of each space group's standard setting. Each crystal was relaxed beforehand in r²SCAN+rVV10 in VASP. The learned potential PET-MAD ranked its faces and endings, and with D3 chose the arrangement, and but for magnetic metals and some other magnets set the film's thinning and inner displacements and each slab's far face, which DFT holds as they are. r²SCAN+rVV10 in our DFT code (PAW, 480 eV, dipole correction) relaxed up to 6 Å on each side of the interface, and the same atoms of each slab alone, for up to three pairs of endings. The values are those of the pair with the highest work of separation less the cost of its two cuts, which is the potential's less what the bare slabs gain in DFT.", "check_against_measurements": {"summary": "The works were compared with published values for 30 pairs. The 6 pairs of solid elements, whose values rest on estimated surface energies, were 0.27 J/m² off (root mean square), but the 24 of a metal on a carbide, nitride or boride, mostly measured as liquid drops and then raised by 28% (the median by which the solid metals' calculated surface energies exceed their liquids' measured surface tensions), were 1.3 J/m² too high on average, and their differences hardly beat predicting none (1.15 against 1.26 J/m²). The work functions of 41 faces, nearly all of elements, were 0.31 eV off, and 0.11 eV too low on average. Works between other compounds, and the distance, are unchecked. About a fifth of the library was added after this comparison: most of its magnets, ordered alloys and semimetals, every crystal of over 24 atoms, and those with Pr, Nd or a noble gas.", "properties": {"work of separation": {"bar": "missed, with an error in a change of 1.18 J/m², against a bar of 0.45 and 1.44 for predicting no change", "least_change_taken_as_resolved": "1.45 J/m²"}, "contact potential": {"bar": "missed, with an error in a change of 0.41 eV, against a bar of 0.30 and 0.82 for predicting no change", "least_change_taken_as_resolved": "0.45 eV"}}}, "warnings": ["VN is taken to have no magnetic order, and so has no spin here, whether or not r²SCAN would give it a moment.", "Nothing tests how far the two crystals would react in time, or whether this interface could be grown. Other faces, endings or oxygen contents can give very different values."], "substrate": {"formula": "MgB2", "space_group": "P6/mmm", "lattice_lengths_A": [3.068, 3.068, 3.491], "face": "(10-11)", "cells_in_the_ending": 1, "outer_planes_before_relaxing": "B, Mg at 0.4 Å, B at 0.7 Å, B at 2.1 Å", "on_the_relaxed_bare_face": "each element's outermost atom lies at a depth of 0.0 Å for B and 0.2 Å for Mg", "bare_work_function_eV": 3.6}, "film": {"formula": "VN", "space_group": "Fm-3m", "lattice_lengths_A": [4.099, 4.099, 4.099], "face": "(100)", "cells_in_the_ending": 1, "outer_planes_before_relaxing": "VN, VN at 2.0 Å", "on_the_relaxed_bare_face": "each element's outermost atom lies at a depth of 0.0 Å for N and 0.3 Å for V", "note": "The lattice lengths are the unstrained crystal's, and the bare levels the strained film's.", "bare_work_function_eV": 3.78}, "fit": "5 cells of VN(100) on 3 of MgB₂(10-11), with [031] along [1-10-1], in 40.4 Å² and 114 atoms; the film is strained by +0.4% and −4.3% in the plane and +1.3% along its normal", "values": {"work_of_separation_J_per_m2": 1.7, "shortest_distance_across_A": 1.56, "contact_potential_eV": 0.18}, "standard_errors": {}, "definitions": {"work_of_separation_J_per_m2": "The energy to part the interface into two relaxed slabs, with the film still strained.", "shortest_distance_across_A": "The shortest distance between an atom of the substrate and one of the film.", "contact_potential_eV": "The film's work function less the substrate's, on the bare faces that join."}, "search": ["the learned potential PET-MAD, with D3's dispersion, relaxed 32 placings, and has a work of separation of 2.18 J/m² for this one", "MgB₂ ends, before relaxing and in one cell of its face, in B, Mg at 0.4 Å, B at 0.7 Å, B at 2.1 Å", "VN ends, before relaxing and in one cell of its face, in VN, VN at 2.0 Å"], "other_endings": [], "bonding": "shortest distance across 1.56 Å (N–B, the film's atom first); contacts within 1.17 times their covalent radii and 0.7 Å of both atoms' shortest: N–B 5.0 per nm² at 1.56–1.59 Å, N–Mg 5.0 per nm² at 2.17–2.31 Å, V–B 9.9 per nm² at 2.42–2.77 Å, V–Mg 7.4 per nm² at 2.75–3.12 Å", "structure": {"cell_A": [[-4.601, -4.387, 0.0], [4.601, -4.387, 0.0], [0.0, 0.0, 38.4]], "symbols": "B Mg B B Mg B B Mg B B Mg B B Mg B B Mg B B Mg B B Mg B B Mg B B Mg B B Mg B B Mg B B Mg B B Mg B B Mg B B Mg B B Mg B B Mg B V N V N V N V N V N V N V N V N V N V N V N V N V N V N V N V N V N V N V N V N V N V N V N V N V N V N V N V N V N V N", "substrate_atoms": 54, "positions_from_the_learned_potential_A": [[-1.53, -1.58, 7.56], [-0.0, -3.57, 7.69], [0.0, -1.13, 7.9], [0.0, -0.05, 9.48], [-1.54, -2.03, 9.92], [-0.0, -3.97, 10.16], [0.0, -2.91, 11.59], [-0.0, -0.43, 11.96], [-1.53, -2.36, 12.28], [3.07, -5.68, 13.69], [-0.0, -3.21, 14.03], [0.0, -0.75, 14.38], [-1.53, -4.05, 15.78], [-1.54, -1.6, 16.06], [0.02, -3.54, 16.48], [0.01, -2.45, 17.93], [-1.56, -4.36, 18.13], [-1.52, -1.99, 18.39], [1.54, -1.58, 7.56], [3.06, -3.57, 7.69], [-1.53, -5.52, 7.9], [-1.53, -4.44, 9.48], [1.53, -2.03, 9.92], [3.07, -3.97, 10.16], [-1.53, -7.29, 11.59], [-1.54, -4.82, 11.96], [1.53, -2.36, 12.28], [-3.07, -5.68, 13.69], [3.06, -3.21, 14.02], [-1.53, -5.14, 14.39], [1.54, -4.05, 15.76], [1.55, -1.61, 16.13], [3.06, -3.51, 16.47], [-1.53, -6.95, 17.95], [1.46, -4.4, 18.15], [1.63, -2.0, 18.75], [0.0, -5.97, 7.56], [-3.07, -3.57, 7.69], [1.53, -5.52, 7.9], [1.53, -4.44, 9.48], [-0.0, -6.42, 9.92], [-3.07, -3.97, 10.16], [1.53, -7.29, 11.59], [1.53, -4.82, 11.96], [0.0, -6.75, 12.28], [-0.0, -5.68, 13.69], [-3.07, -3.21, 14.02], [1.53, -5.13, 14.38], [-0.01, -8.42, 15.75], [-0.0, -6.0, 16.11], [-3.08, -3.53, 16.46], [1.54, -6.85, 17.9], [4.52, -4.47, 18.07], [-0.01, -6.56, 18.78], [0.8, -4.37, 30.57], [-1.04, -5.24, 30.84], [1.73, -6.12, 28.76], [0.81, -4.36, 28.62], [0.81, -4.36, 26.58], [1.73, -6.12, 26.58], [2.0, -6.05, 24.63], [1.04, -4.34, 24.48], [1.01, -4.31, 22.35], [1.94, -6.09, 22.44], [2.09, -6.19, 20.29], [1.16, -4.33, 20.3], [-1.96, -3.49, 30.57], [-3.8, -4.36, 30.84], [-1.03, -5.24, 28.76], [-1.95, -3.49, 28.62], [-1.95, -3.49, 26.58], [-1.03, -5.24, 26.58], [-0.78, -5.18, 24.64], [-1.74, -3.44, 24.47], [-1.75, -3.45, 22.34], [-0.84, -5.23, 22.53], [-0.54, -5.13, 20.58], [-1.69, -3.63, 20.3], [1.72, -1.73, 30.57], [-0.12, -2.61, 30.84], [2.65, -3.49, 28.76], [1.73, -1.73, 28.62], [1.73, -1.73, 26.58], [2.65, -3.49, 26.58], [2.93, -3.51, 24.64], [-2.64, -6.11, 24.49], [1.86, -1.77, 22.37], [2.85, -3.47, 22.53], [2.92, -3.45, 20.52], [-2.68, -6.1, 20.26], [3.56, -5.24, 30.57], [1.73, -6.12, 30.84], [-0.11, -2.61, 28.76], [3.57, -5.24, 28.62], [3.57, -5.24, 26.58], [-0.11, -2.61, 26.58], [0.14, -2.6, 24.62], [-0.78, -0.85, 24.48], [-0.85, -0.83, 22.32], [0.06, -2.59, 22.41], [-0.01, -2.58, 20.22], [-0.69, -0.72, 20.33], [-0.12, -7.0, 30.57], [2.65, -3.49, 30.84], [-3.79, -4.36, 28.76], [-0.11, -7.0, 28.62], [-0.11, -7.0, 26.58], [-3.8, -4.36, 26.58], [-3.51, -4.35, 24.65], [0.12, -6.97, 24.5], [0.06, -7.0, 22.37], [-3.59, -4.36, 22.55], [-3.46, -4.3, 20.62], [0.16, -6.94, 20.31]], "relaxed_positions_A": [[-1.53, -1.58, 7.56], [-0.0, -3.57, 7.69], [0.0, -1.13, 7.9], [0.0, -0.05, 9.48], [-1.54, -2.03, 9.92], [-0.0, -3.97, 10.16], [0.0, -2.91, 11.59], [-0.0, -0.43, 11.96], [-1.53, -2.36, 12.28], [3.07, -5.68, 13.69], [0.0, -3.22, 14.06], [0.01, -0.76, 14.42], [-1.53, -4.09, 15.86], [-1.55, -1.6, 16.09], [0.01, -3.57, 16.56], [0.02, -2.5, 18.08], [-1.58, -4.43, 18.27], [-1.53, -2.07, 18.43], [1.54, -1.58, 7.56], [3.06, -3.57, 7.69], [-1.53, -5.52, 7.9], [-1.53, -4.44, 9.48], [1.53, -2.03, 9.92], [3.07, -3.97, 10.16], [-1.53, -7.29, 11.59], [-1.54, -4.82, 11.96], [1.53, -2.36, 12.28], [-3.07, -5.68, 13.69], [3.06, -3.22, 14.06], [-1.53, -5.15, 14.42], [1.52, -4.08, 15.83], [1.54, -1.64, 16.19], [3.05, -3.55, 16.53], [-1.55, -7.01, 18.03], [1.45, -4.46, 18.3], [1.61, -2.1, 18.84], [0.0, -5.97, 7.56], [-3.07, -3.57, 7.69], [1.53, -5.52, 7.9], [1.53, -4.44, 9.48], [-0.0, -6.42, 9.92], [-3.07, -3.97, 10.16], [1.53, -7.29, 11.59], [1.53, -4.82, 11.96], [0.0, -6.75, 12.28], [0.0, -5.68, 13.69], [-3.07, -3.22, 14.05], [1.52, -5.14, 14.42], [-0.0, -8.46, 15.83], [-0.01, -6.02, 16.17], [-3.06, -3.57, 16.52], [1.54, -6.83, 17.99], [4.52, -4.48, 18.19], [-0.03, -6.54, 18.78], [1.03, -4.5, 30.8], [-0.81, -5.37, 31.07], [1.96, -6.25, 29.0], [1.04, -4.5, 28.85], [1.03, -4.5, 26.81], [1.95, -6.25, 26.81], [2.01, -6.2, 24.85], [1.01, -4.51, 24.69], [0.95, -4.53, 22.46], [1.96, -6.23, 22.65], [2.11, -6.28, 20.65], [1.19, -4.45, 20.46], [-1.74, -3.62, 30.8], [-3.57, -4.5, 31.07], [-0.8, -5.37, 29.0], [-1.72, -3.62, 28.85], [-1.73, -3.62, 26.81], [-0.81, -5.37, 26.81], [-0.88, -5.4, 24.85], [-1.67, -3.58, 24.68], [-1.65, -3.56, 22.53], [-0.84, -5.38, 22.69], [-0.61, -5.26, 20.71], [-1.74, -3.71, 20.46], [1.95, -1.87, 30.8], [0.11, -2.74, 31.07], [2.88, -3.62, 29.0], [1.96, -1.86, 28.85], [1.95, -1.86, 26.81], [2.87, -3.62, 26.81], [2.86, -3.65, 24.85], [-2.65, -6.24, 24.67], [1.95, -1.9, 22.51], [2.84, -3.64, 22.71], [3.02, -3.47, 20.73], [-2.71, -6.2, 20.35], [3.79, -5.38, 30.8], [1.95, -6.25, 31.07], [0.12, -2.74, 29.0], [3.8, -5.37, 28.85], [3.79, -5.37, 26.81], [0.11, -2.74, 26.81], [0.18, -2.73, 24.86], [-0.75, -0.97, 24.69], [-0.79, -0.95, 22.54], [0.14, -2.72, 22.64], [0.04, -2.78, 20.58], [-0.72, -0.89, 20.49], [0.11, -7.13, 30.8], [2.87, -3.62, 31.07], [-3.56, -4.5, 29.0], [0.12, -7.13, 28.85], [0.11, -7.13, 26.81], [-3.57, -4.5, 26.81], [-3.46, -4.41, 24.86], [0.11, -7.12, 24.67], [0.06, -7.16, 22.52], [-3.52, -4.48, 22.7], [-3.57, -4.37, 20.78], [0.17, -7.04, 20.28]], "largest_force_eV_per_A": 0.072}, "run_times": ["structure search with the learned potential PET-MAD and D3 (114 atoms): 143 s on 16 vCPUs (Intel Xeon).", "r²SCAN+rVV10 relaxation of a slab in our DFT code, 5 runs (54 to 114 atoms): 58 to 1,006 s each on 16 vCPUs (AMD EPYC).", "r²SCAN+rVV10 single point of a slab in our DFT code, 3 runs (54 to 114 atoms): 27 to 188 s each on 16 vCPUs (AMD EPYC, Intel Xeon)."]}